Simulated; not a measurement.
{"formula": "K3La2PaS6", "space_group": "C2/m", "property": "relaxed structure and formation energy", "method": {"name": "r²SCAN+rVV10", "program": "dft", "known_error": "On compounds of Pa to Cm in our tests, with or without rVV10, it missed over 50 measured formation enthalpies by 0.07 to 0.08 eV per atom and 147 volumes by 2.2% on average. Its competing phases and elements may have used any of our builds. Put on one zero, their energies agreed within 0.13 meV per atom in nine of ten, but about one magnetic run in fifty ended in another state."}, "notes": ["A learned potential took the relaxation's first steps, and DFT finished it. No distortion of lower symmetry was looked for, except any that an order of spins or orbitals brings, so the crystal may be unstable against one.", "The values with spin–orbit coupling rest on a further run, with no atom moved and the spins started along c. All the others leave it out. With Pa to Cm we haven't tested the coupling's effect on the formation energy against measurement, and it can differ much between functionals and between programs.", "The hull is built from a list of measured and predicted phases of these elements, in the same method. Most of those were relaxed by a learned potential and then loosely by DFT, which in a few left the potential's cell as it was.", "In our tests the cohesive energies of Th to Cm missed by up to 1 eV per atom.", "The states at the Fermi level are averaged over about 0.1 eV.", "A label such as K1 counts that element's sites, in the structure's order.", "The formation energy is relative to bcc K, double hcp La, tetragonal Pa and orthorhombic S₈.", "Our list of phases has no other structure of this formula, so none was compared.", "Few compounds of Pa have been made, so a missing competing phase is likelier than usual.", "A partly filled 5f shell has several states in r²SCAN, and a calculation can end in one that is up to 0.1 eV per atom above the lowest, with another gap and another ranking of the magnetic orders.", "The moments on protactinium are the spins alone, without the orbital moment, which opposes the spin and is usually as large or larger. The real moments on protactinium, and their order, may be quite different, or they may vanish.", "Protactinium has no stable isotope, so this crystal is radioactive.", "r²SCAN puts the filled 5f levels of protactinium too high and the empty ones too low, which can close a gap.", "r²SCAN+rVV10 can give a metal moments that are too large, or that the real one lacks, and can choose the wrong order."], "structure": {"cell": {"a": 7.264, "b": 12.594, "c": 7.667, "beta": 108.46}, "sites": [["K", "2a", 0, 0, 0], ["K", "4g", 0, 0.3306, 0], ["La", "4h", 0, 0.1654, 0.5], ["Pa", "2d", 0, 0.5, 0.5], ["S", "4i", 0.2519, 0, 0.7137], ["S", "8j", 0.2305, 0.3393, 0.7124]], "relaxed_in": "r²SCAN+rVV10", "before_relaxation": {"source": "a calculated one from the Alexandria database", "space_group": "C2/m", "cell": {"a": 7.289, "b": 12.62, "c": 7.786, "beta": 108.23}, "sites": [["K", "2a", 0, 0, 0], ["K", "4g", 0, 0.3312, 0], ["La", "4h", 0, 0.1666, 0.5], ["Pa", "2d", 0, 0.5, 0.5], ["S", "4i", 0.2517, 0, 0.7079], ["S", "8j", 0.2286, 0.341, 0.7084]]}}, "values": {"formation_energy_eV_per_atom": -2.03, "energy_above_hull_meV_per_atom": 40, "cohesive_energy_eV_per_atom": 5.08, "band_gap_eV": 0.0, "states_at_fermi_level_per_eV_per_atom": 0.49, "unenhanced_sommerfeld_coefficient_mJ_per_K2_per_mol_of_atoms": 1.16, "density_g_per_cm3": 4.09, "volume_Å3_per_atom": 27.72, "magnetic_order": "antiferromagnetic", "kind_of_order_is_decided_in_this_method": true, "net_moment_μB_per_formula_unit": 0.0, "formation_energy_with_spin_orbit_eV_per_atom": -2.029, "band_gap_with_spin_orbit_eV": 0.0, "states_at_fermi_level_with_spin_orbit_per_eV_per_atom": 0.56, "dimensions_of_bonding": 3, "is_polar": false, "nearest_neighbours_Å": {"Pa–S": 2.79, "La–S": 2.91, "K–S": 3.16}, "neighbours": {"K1": "6 S (4 at 3.17 and 2 at 3.27 Å) [KS₆ octahedron, angles 79 to 101°]", "K2": "6 S (2 at 3.16, 2 at 3.18 and 2 at 3.25 Å) [KS₆ octahedron, angles 79 to 99°]", "La": "6 S (2 at 2.91 and 4 at 2.92 Å) [LaS₆ octahedron, angles 83 to 95°]", "Pa": "6 S (2 at 2.79 and 4 at 2.80 Å) [PaS₆ octahedron]", "S1": "1 Pa at 2.79 Å, 2 La at 2.91 Å and 3 K (2 at 3.18 and 1 at 3.27 Å)", "S2": "1 Pa at 2.80 Å, 2 La at 2.92 Å and 3 K (1 at 3.16, 1 at 3.17 and 1 at 3.25 Å)"}, "lowest_mixture_of_other_formulas": [{"formula": "KLaS2", "space_group": "R-3m", "share_of_atoms": 0.667, "formation_energy_eV_per_atom": -2.205, "structure_is_from": "the Materials Project"}, {"formula": "K2PaS3", "space_group": "C2/m", "share_of_atoms": 0.167, "formation_energy_eV_per_atom": -1.804, "structure_is_from": "Alexandria"}, {"formula": "KPa2S3", "space_group": "P6_3/mmc", "share_of_atoms": 0.167, "formation_energy_eV_per_atom": -1.797, "structure_is_by_analogy": true}], "energy_above_that_mixture_meV_per_atom": 40}, "notes_on_the_results": {"notes": ["Through its 6 S, La shares edges with 3 La and 3 Pa. Through its 6 S, Pa shares edges with 6 La. That count leaves out K."]}, "run_times": {"relaxation_and_ground_state": ["The learned potential PET-MAD, first guess at the structure, which DFT may not use (12 atoms): 7 s on 4 vCPUs (AMD EPYC).", "r²SCAN+rVV10 single point (12 atoms, 30 k-points, spin-polarised): 30 s on 4 vCPUs (Intel Xeon).", "r²SCAN+rVV10 single point, 14 runs: from 6 s (12 atoms, 96 k-points, light settings) to 87 s (24 atoms, 144 k-points, spin-polarised) on 16 vCPUs, summing to 7.5 min.", "r²SCAN+rVV10 relaxation, 2 runs (spin-polarised): 18 s (24 atoms, 75 k-points, 4 steps) and 49 s (12 atoms, 5×5×5 k-mesh, 5 steps) on 16 vCPUs.", "r²SCAN+rVV10 single point with band energies (24 atoms, 144 k-points, bands at 120 k-points, spin-polarised): 95 s on 16 vCPUs (Intel Xeon).", "r²SCAN+rVV10 single point with density of states (24 atoms, 30 k-points, 240-point k-mesh for the density of states, spin-polarised): 38 s on 16 vCPUs (Intel Xeon).", "r²SCAN+rVV10+SOC single point with density of states (24 atoms, 30 k-points, 240-point k-mesh for the density of states): 76 s on 16 vCPUs (AMD EPYC).", "Together these used 3.3 vCPU-hours."]}}